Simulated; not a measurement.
{"material": "amorphous Zn₄₇Sn₃₇Ga₁₆ oxide", "nominal_atomic_percent": {"Ga": 6.53, "O": 59.18, "Sn": 15.1, "Zn": 19.18}, "how_its_cells_were_made": "The learned potential PET-MAD-S 1.6 cooled 6 melts of about 99 atoms (starting temperature 3200 to 3700 K) at 70 to 81 K/ps, with its pressure corrected to DFT's, to 45% of their starting temperature, and then to 300 K in a few ps. VASP, in r²SCAN+rVV10 without spin, then relaxed each glass's atoms and volume at 0 K. Springs kept the hot anions from pairing. So fast a quench leaves more disorder than a real glass has, and the composition may really crystallise or unmix.", "cell": "Number 4 of 6. One cell's values scatter about the glass's.", "atoms_in_the_cell": {"Ga": 6, "O": 58, "Sn": 15, "Zn": 19}, "structure": {"method": "A learned potential's quench, last relaxed in r²SCAN+rVV10 by our DFT code.", "cubic_cell_side_angstrom": 10.555, "positions_angstrom": {"Ga": [[4.35, 6.09, 2.5], [5.46, 0.63, 0.72], [6.9, 5.85, 3.91], [4.02, 9.09, 3.19], [6.68, 6.07, 9.99], [5.43, 4.29, 7.79]], "O": [[8.05, 9.31, 7.97], [7.19, 4.65, 0.48], [1.75, 9.26, 5.67], [9.7, 7.18, 5.75], [3.83, 1.49, 1.31], [1.83, 6.43, 5.3], [5.23, 7.2, 10.37], [6.04, 6.93, 2.61], [6.8, 5.5, 8.26], [3.96, 4.73, 1.37], [8.65, 2.2, 4.79], [2.74, 10.46, 3.23], [1.55, 3.03, 7.54], [3.32, 7.63, 2.33], [5.29, 9.7, 1.96], [1.72, 1.09, 9.77], [4.93, 0.38, 9.5], [6.88, 6.57, 5.65], [8.06, 1.02, 2.56], [0.34, 9.04, 7.92], [4.42, 3.39, 9.1], [1.59, 5.66, 2.54], [10.28, 6.4, 0.8], [6.51, 4.16, 3.49], [1.49, 2.57, 2.19], [7.83, 7.29, 0.12], [0.86, 1.41, 4.77], [8.7, 6.29, 3.41], [1.5, 4.02, 10.01], [9.55, 4.0, 9.25], [6.38, 2.22, 0.84], [10.05, 9.35, 10.55], [7.15, 9.11, 4.47], [1.93, 6.88, 10.11], [3.39, 2.97, 4.65], [4.06, 5.52, 7.55], [7.2, 0.72, 6.41], [0.14, 0.39, 2.33], [3.33, 0.89, 7.04], [7.21, 2.07, 8.6], [6.29, 3.5, 6.42], [9.24, 3.63, 2.24], [9.03, 4.32, 6.52], [8.32, 8.91, 2.16], [4.38, 8.62, 4.96], [7.12, 10.12, 0.07], [2.96, 7.95, 7.57], [1.07, 5.73, 7.74], [4.32, 5.55, 4.28], [9.34, 6.71, 8.52], [0.39, 8.21, 3.21], [2.06, 9.37, 0.71], [5.39, 9.3, 7.39], [9.58, 9.91, 4.94], [9.49, 1.66, 10.55], [9.78, 1.54, 7.54], [0.57, 4.14, 4.58], [5.63, 1.4, 4.05]], "Sn": [[1.02, 7.57, 6.76], [8.93, 8.24, 3.96], [0.24, 2.39, 9.12], [3.57, 9.58, 6.57], [1.93, 0.77, 1.3], [0.88, 10.09, 4.09], [8.1, 2.53, 6.79], [6.62, 0.09, 8.39], [6.58, 8.36, 1.2], [8.99, 0.03, 1.09], [1.43, 7.47, 1.47], [0.21, 5.64, 9.58], [7.41, 0.57, 4.39], [10.35, 2.6, 3.5], [8.32, 6.09, 6.97]], "Zn": [[2.51, 4.65, 4.15], [7.41, 2.9, 2.4], [8.78, 5.42, 1.54], [6.22, 8.4, 5.95], [2.23, 2.06, 5.96], [8.91, 8.38, 9.4], [0.43, 4.29, 6.5], [5.13, 3.59, 0.47], [3.56, 1.57, 8.88], [3.87, 1.68, 3.28], [3.73, 6.48, 5.86], [9.55, 10.2, 7.01], [2.07, 4.2, 1.31], [0.24, 6.02, 4.0], [1.15, 9.53, 9.55], [3.68, 7.15, 9.22], [2.7, 4.41, 8.44], [5.33, 3.32, 4.76], [7.98, 2.97, 10.19]]}}, "density": {"method": "The volume that VASP's r²SCAN+rVV10 gave after the learned potential's quench.", "known_error": "It was 4% from the measured density (root mean square) in 45 oxide glasses and dense films.", "g_per_cm3": 6.17}, "thermal_conductivity": {"method": "Calculated by the harmonic theory of Allen and Feldman, in r²SCAN+rVV10 without spin, by our plane-wave PAW DFT code. That relaxed the cell's atoms again at its volume, to 0.003 eV/Å, and found its force constants by perturbation theory, at 500 eV and Γ. They were interpolated to 4×4×4 wavevectors, with the long-ranged forces of the Born charges. A mode's diffusivity sums its couplings to the others by the heat flux, and we gave that sum's delta function a Gaussian's standard deviation of 1 meV, which is four spacings of the lower half of the modes. The modes have Bose–Einstein statistics, and the structure is frozen at every temperature. Anharmonicity, the long free paths of sound waves, any electrons' heat and a film's interfaces are left out.", "known_error": "It usually reads low, and it failed its check on films. For about 55 bulk oxide glasses at room temperature, it gave a median 0.8 of the measured value, and 0.65 to 1.1 for eight in ten. About a quarter of those were measured as diffusivities, which we multiplied by our own heat capacities. For 19 oxide and nitride films the median was 0.8 too, but that range was 0.5 to 1.6, and it predicted the changes between one laboratory's films no better than assuming none. In–Zn and In–Ga–Zn oxides read 0.45 to 0.75, and no oxide of Hf or Zr could be checked. Other temperatures are nearly unchecked, and the cold values can be much lower still, as Si₃N₄'s was at 100 K.", "cautions": ["Some of these results are doubtful; see the notes after them."], "at_300_k_w_per_m_k": 0.854, "along_x_y_and_z_at_300_k_w_per_m_k": [0.824, 0.882, 0.856], "by_temperature_w_per_m_k": {"100 K": 0.489, "150 K": 0.637, "200 K": 0.737, "250 K": 0.806, "300 K": 0.854, "400 K": 0.913, "500 K": 0.945, "600 K": 0.965}, "notes_on_the_results": {"cautions": ["In this cell, the Bragg reflections are near or over our limit for a glass, so there may be some crystalline order."]}}, "dielectric_response": {"method": "Perturbation theory in r²SCAN+rVV10 by our DFT code, on a shifted 2×2×2 mesh, with the ions' part from the harmonic modes at Γ. One soft mode can dominate that part in a cell.", "known_error": "These weren't themselves checked against measurements. In 356 oxide cells both constants were a median 2% above those of a method in VASP, whose static constant erred by about 25% against measured oxides. That one was 1.6 to 1.8 times too high for five of nine films with much La or Zr, and only 0.4 to 0.6 of the four highest measured constants, those of Nb₂O₅, SrTa₂O₆, LaLuO₃ and a bismuth borate.", "electronic_dielectric_constant": 4.26, "static_dielectric_constant": 17.0, "mean_born_charges_e": {"Ga": 2.95, "O": -2.08, "Sn": 4.05, "Zn": 2.21}}, "run_times": ["r²SCAN+rVV10 relaxation, perturbation theory with a field and Allen–Feldman sums in our DFT code (98 atoms): 641 s on 16 vCPUs (AMD EPYC)."]}